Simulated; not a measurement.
{"formula": "BaSrZnP2", "space_group": "Cmc2_1", "property": "Seebeck coefficient against doping and temperature", "of": {"carriers": "holes"}, "method": {"name": "Boltzmann equation at a constant relaxation time, on HSE06's bands with spin–orbit coupling, as our own script fitted them to its levels and r²SCAN's", "program": "The DFT code and BoltzTraP2 26.3.1", "known_error": "In our tests on 16 doped crystals with gaps under 1 eV in r²SCAN, it missed 66 measured coefficients by 20 μV/K in the median, and nine in ten by under 70. Our checks add no k-points between the lines that a note describes, so a value can occasionally be off by several times what they show, above all where many bands cross near an edge, as in a supercell."}, "notes": ["Each mass is that of one parabolic band with as many holes and the same conductivity or Seebeck coefficient.", "The values without an axis are for grains of all orientations side by side.", "While one sign of carrier conducts, the coefficient depends on how the relaxation time changes with energy, and not on its length. The second set of values has scattering in proportion to the density of states, which in doped crystals missed measurements by more, nearly always falling short, and sometimes had the wrong sign.", "Doping only moves the Fermi level in the static crystal's bands, which is crude at 10²¹ per cm³. Phonon drag and polarons are left out, and whether the crystal can be so doped or so heated isn't calculated."], "caution": "The crystal's structure or ground state is in some doubt; see the notes after the results.", "structure": {"cell": {"a": 4.283, "b": 16.691, "c": 7.419}, "sites": [["Ba", "4a", 0, 0.2057, 0], ["Sr", "4a", 0, 0.0317, 0.3166], ["Zn", "4a", 0, 0.4109, 0.167], ["P", "4a", 0, 0.1582, 0.594], ["P", "4a", 0, 0.4436, 0.5218]], "relaxed_in": "r²SCAN+rVV10", "starting_structure": "a calculated one, made by putting other elements into a structure from the Materials Project or the Crystallography Open Database and relaxing it with the learned potential PET-OMat"}, "values": {"net_doping_per_cm3": [1e+18, 1e+19, 1e+20, 1e+21], "seebeck_coefficient_microvolt_per_K": {"300 K": [417, 231, 118, 47], "600 K": [573, 380, 214, 84], "900 K": [656, 460, 274, 113]}, "seebeck_coefficient_with_scattering_by_density_of_states_microvolt_per_K": {"300 K": [342, 153, 27, 28], "600 K": [454, 260, 97, 44], "900 K": [532, 339, 161, 58]}, "seebeck_coefficient_by_axis_microvolt_per_K": {"a": {"300 K": [408, 221, 105, 46], "600 K": [556, 362, 199, 85], "900 K": [643, 448, 264, 116]}, "b": {"300 K": [413, 225, 96, 55], "600 K": [552, 358, 194, 92], "900 K": [643, 447, 264, 119]}, "c": {"300 K": [458, 277, 170, 43], "600 K": [632, 436, 253, 80], "900 K": [686, 490, 294, 106]}}, "conductivity_over_relaxation_time_1e18_per_ohm_m_s": {"300 K": [0.055, 0.52, 4.1, 32], "600 K": [0.042, 0.42, 3.8, 31], "900 K": [0.036, 0.36, 3.5, 29]}, "conductivity_over_relaxation_time_by_axis_1e18_per_ohm_m_s": {"a": {"300 K": [0.1, 0.95, 6.8, 44], "600 K": [0.07, 0.68, 5.9, 43], "900 K": [0.056, 0.55, 5.2, 41]}, "b": {"300 K": [0.038, 0.37, 2.7, 16], "600 K": [0.026, 0.26, 2.2, 16], "900 K": [0.021, 0.21, 1.9, 15]}, "c": {"300 K": [0.025, 0.25, 3.0, 37], "600 K": [0.031, 0.31, 3.4, 34], "900 K": [0.033, 0.33, 3.3, 31]}}, "undoped_seebeck_coefficient_microvolt_per_K": {"600 K": -309, "900 K": -235}, "undoped_seebeck_coefficient_with_scattering_by_density_of_states_microvolt_per_K": {"600 K": -601, "900 K": -509}, "undoped_seebeck_coefficient_by_axis_microvolt_per_K": {"a": {"600 K": -470, "900 K": -381}, "b": {"600 K": 128, "900 K": 104}, "c": {"600 K": -94, "900 K": -4}}, "undoped_conductivity_over_relaxation_time_1e18_per_ohm_m_s": {"600 K": 1.6e-05, "900 K": 0.0021}, "undoped_conductivity_over_relaxation_time_by_axis_1e18_per_ohm_m_s": {"a": {"600 K": 3.2e-05, "900 K": 0.004}, "b": {"600 K": 7e-06, "900 K": 0.00078}, "c": {"600 K": 1e-05, "900 K": 0.0014}}, "undoped_carriers_of_each_sign_per_cm3": {"600 K": 140000000000000.0, "900 K": 2e+16}, "fermi_level_below_the_valence_band_top_eV": {"300 K": [-0.06, 0.01, 0.11, 0.3], "600 K": [-0.19, -0.07, 0.07, 0.28], "900 K": [-0.36, -0.18, 0.01, 0.26]}, "conductivity_mass_in_electron_masses": {"300 K": [0.51, 0.54, 0.68, 0.87], "600 K": [0.66, 0.67, 0.74, 0.91], "900 K": [0.78, 0.78, 0.81, 0.97]}, "seebeck_mass_in_electron_masses": {"300 K": [0.55, 0.58, 0.96, 1.6], "600 K": [0.93, 0.96, 1.2, 1.5], "900 K": [1.2, 1.2, 1.3, 1.4]}, "highest_power_factor_over_relaxation_time_1e10_W_per_m_K2_s": {"300 K": 9.1, "600 K": 25, "900 K": 40}, "doping_at_that_power_factor_per_cm3": {"300 K": 4e+20, "600 K": 5e+20, "900 K": 6e+20}, "seebeck_coefficient_at_that_power_factor_microvolt_per_K": {"300 K": 77, "600 K": 123, "900 K": 149}, "with_a_coefficient_of_at_least_100_microvolt_per_K": {"highest_power_factor_over_relaxation_time_1e10_W_per_m_K2_s": {"300 K": 8.0}, "doping_at_that_power_factor_per_cm3": {"300 K": 2e+20}, "seebeck_coefficient_at_that_power_factor_microvolt_per_K": {"300 K": 100}}, "gap_of_these_bands_eV": 1.28}, "ground_state": {"method": "r²SCAN+rVV10", "program": "dft", "energy_above_hull_meV_per_atom": 0, "magnetic_order": "none"}, "notes_on_the_results": {"notes": ["The bands are r²SCAN's, corrected by a fit to HSE06's own levels at 42 k-points. Near the edges the fit misses a point that is left out of it by about 4 meV, on average.", "The bands have a gap of 1.28 eV, against a gap of 0.92 eV in r²SCAN with spin–orbit coupling.", "Within 0.3 eV of their top, the valence bands have maxima at Γ (one valley), at Γ (one valley, 0.12 eV lower) and at Γ (one valley, 0.22 eV lower).", "The sums count the calculated bands' states within 1.2 eV of the band edges, with BoltzTraP2's limit on the Fermi function's argument (fd._FD_XMAX) set to 60. For the second set, our script finds the mean squared velocity at each energy in bins of 0.005 meV, on up to eight randomly shifted k-meshes.", "BoltzTraP2 interpolated the bands from 305 k-points that symmetry leaves distinct, and misses further points near the edges by about 1 meV. The crystal's lattice planes lie up to 8.3 Å apart, so each k-point near a band edge was put on a line of 16 across the zone, at right angles to those planes. As a check, the sums were repeated with lines of half as many, and with a Fourier series that is smoother from one line to the next, each time with other random shifts. That changes the given tables of Seebeck coefficients and conductivities by 2% or less, with a coefficient's size taken as at least 86 μV/K and at most 500.", "The undoped values hang on the gap, and the coefficient above all on the assumption that electrons and holes have the same relaxation time. At 600 and 900 K they hold only for a perfect crystal, since a real one's defects can outnumber so few carriers. At 300 K so few carriers cross the gap that they aren't given.", "The highest power factor is sought among the dopings of 10¹⁷ to 10²¹ per cm³ that give the coefficient the carriers' own sign, and leave the Fermi level within 0.5 eV of the gap. At 300 K its coefficient is under 100 μV/K in size, so the carriers' own conduction of heat would leave a poor thermoelectric.", "The remaining notes are on the crystal's structure and ground state.", "At its size, the gap in r²SCAN+rVV10 is typically 20 to 40% too narrow, by our tests, and can be under half the real one."]}, "run_times": {"this_property": ["r²SCAN single point, 2 runs (10 atoms): 12 s (40 k-points) and 19 s (160 k-points) on 4 vCPUs (AMD EPYC).", "r²SCAN single point with band energies (10 atoms, 120 k-points, bands at 98 k-points): 13 s on 16 vCPUs (AMD EPYC).", "r²SCAN single point with band energies (10 atoms, 120 k-points, bands at 8 k-points): 18 s on 4 vCPUs (AMD EPYC).", "r²SCAN+SOC single point with band energies, 6 runs (10 atoms, 80 k-points): from 12 s (bands at 15 k-points) to 31 s (bands at 68 k-points) on 16 vCPUs, summing to 2.1 min.", "Gaussian-process model of a hybrid's correction to the bands, 3 runs: 1 s each on 4 vCPUs (AMD EPYC), summing to 3 s.", "HSE06+SOC single point with band energies, 2 runs (10 atoms, 36 k-points, light settings): 2.0 min (bands at 12 k-points) and 3.0 min (bands at 18 k-points) on 16 vCPUs.", "r²SCAN+SOC single point with band energies, 2 runs (10 atoms, 80 k-points, bands at 82 k-points): 83 to 87 s each on 16 vCPUs (Intel Xeon).", "BoltzTraP2, band interpolation and Boltzmann transport, 3 runs (10 atoms, 16 bands): from 19 s to 19 s (both of those: 305 irreducible k-points) on 4 vCPUs (AMD EPYC), summing to 57 s.", "BoltzTraP2, band interpolation and search for valleys (10 atoms, 16 bands, 147 irreducible k-points): 4 s on 4 vCPUs (AMD EPYC).", "Together these used 2.8 vCPU-hours."]}}